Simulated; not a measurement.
{"material": "amorphous Si₀.₆Nb₀.₄O₂.₂ on 4H-SiC", "family": "amorphous insulators on GaN and silicon carbide", "design": {"channel": "4H-SiC", "host": "Si", "guest": "Nb", "share": 0.4, "nitrogen": 0}, "what": "one cell of amorphous Si₀.₆Nb₀.₄O₂.₂", "formula": "Nb14O77Si21", "method": "Quenched from the melt with the learned potential PET-MAD, which also gave the vibrations, and relaxed with its cell in r²SCAN (our DFT code). The gap with vibrations is from one snapshot, so its difference from the gap at rest is noisy. A gap is at Γ. It passes over one filled level for every 20 anions, and up to as many empty ones that are spread over fewer than ten atoms. The optical permittivity is from r²SCAN in VASP.", "check_against_measurements": {"summary": "Barriers for holes were compared with 18 photoemission values from three groups, mostly of simple oxides on GaN. A change of insulator within one group's values was 0.63 eV off, against 1.03 eV for predicting no change, but among the metal oxides alone it was hardly better than predicting no change. Barriers for electrons failed the same check (1.6 eV off, no better than no change), and oxynitrides, the interface's own dipole and the other properties are unchecked.", "properties": {"barrier for holes": {"bar": "missed, with an error in a change of 0.63 eV, where 0.5 was allowed and predicting no change gives 1.03", "least_change_taken_as_resolved": "0.65 eV"}}, "failed": {"barrier for electrons": "an error in a change of 1.63 eV, against a bar of 0.50 and 1.60 for predicting no change"}}, "known_limit": "Against 12 measured cases on GaN and SiC, ten of this method's conduction edges were within about 0.8 eV, as often high as low. MgO's was about 3 eV too low, and that of an oxide of Al and Ti 1.5 eV too high. So a change in the barrier for electrons between insulators was no better than predicting none.", "caveats": ["By our own rule, a cell is partly crystallised if its cations' strongest Bragg peak is over half a perfect crystal's. Glassy ones have 0.15 to 0.4 of it, and some lie between.", "The hybrid's gaps of these glasses can miss those of real films by about 2 eV either way. Silica's is 9.9 eV against a measured 8.9 (Afanas'ev and Stesmans, 2000), and MgO's barriers on GaN are 2.3 eV for holes and 0.1 for electrons, against a measured 1.2 and 2.8 (Supardan and colleagues, 2019)."], "quench_ps": 13.8, "partly_crystallised": false, "density_g_cm3": 2.784, "optical_permittivity_zz": 2.639, "gap_ev": {"r2scan": 3.648, "hse06": 4.726, "dielectric_dependent_pbe0": 6.702, "dielectric_dependent_pbe0_with_vibrations": 6.653}, "cations": {"Nb": {"anions_around": 5.429, "median_bond_angstrom": 1.945}, "Si": {"anions_around": 4.0, "median_bond_angstrom": 1.625}}, "largest_force_left_ev_angstrom": 0.059, "structure_from_learned_potential": {"lattice_angstrom": [[12.308, 0.0, 0.0], [0.0, 12.308, 0.0], [0.0, 0.0, 12.308]], "sites_fractional": [["O", 0.963, 0.7647, 0.824], ["Nb", 0.1958, 0.2442, 0.3753], ["O", 0.4416, 0.9331, 0.6095], ["Si", 0.9786, 0.6838, 0.7201], ["O", 0.1012, 0.6484, 0.9742], ["O", 0.0474, 0.7531, 0.1505], ["O", 0.5943, 0.3734, 0.1246], ["Si", 0.7892, 0.9747, 0.4448], ["O", 0.2116, 0.2395, 0.5447], ["O", 0.9004, 0.8713, 0.051], ["Si", 0.0787, 0.653, 0.5101], ["O", 0.7579, 0.2701, 0.5864], ["O", 0.3087, 0.6645, 0.9238], ["O", 0.6655, 0.5584, 0.068], ["O", 0.0581, 0.7251, 0.6204], ["O", 0.0337, 0.7176, 0.4], ["O", 0.9938, 0.1893, 0.1415], ["O", 0.7088, 0.9795, 0.9728], ["O", 0.5956, 0.1866, 0.0316], ["Si", 0.5576, 0.4978, 0.115], ["O", 0.492, 0.0523, 0.3247], ["O", 0.1428, 0.2386, 0.9908], ["O", 0.2406, 0.7405, 0.3009], ["Si", 0.0468, 0.0119, 0.413], ["O", 0.6382, 0.6748, 0.3467], ["Si", 0.8914, 0.5258, 0.587], ["O", 0.2223, 0.6124, 0.7474], ["O", 0.0767, 0.1352, 0.3966], ["O", 0.1892, 0.2141, 0.213], ["O", 0.5469, 0.3387, 0.5893], ["O", 0.461, 0.5224, 0.0286], ["Si", 0.6519, 0.2569, 0.1309], ["Si", 0.497, 0.2235, 0.618], ["Nb", 0.4906, 0.816, 0.5423], ["O", 0.16, 0.3778, 0.3694], ["O", 0.7836, 0.2543, 0.1189], ["Si", 0.8779, 0.2019, 0.864], ["Si", 0.1228, 0.176, 0.1094], ["O", 0.4191, 0.6523, 0.3879], ["Nb", 0.5791, 0.6398, 0.722], ["Nb", 0.7421, 0.6481, 0.9736], ["O", 0.4933, 0.146, 0.5117], ["O", 0.4929, 0.0313, 0.8702], ["O", 0.0071, 0.5443, 0.5228], ["O", 0.2083, 0.6362, 0.4835], ["O", 0.7954, 0.4947, 0.5076], ["Nb", 0.9209, 0.4366, 0.8289], ["O", 0.2891, 0.9705, 0.9228], ["O", 0.62, 0.1948, 0.241], ["Si", 0.4153, 0.1151, 0.4108], ["Nb", 0.2629, 0.9497, 0.5735], ["O", 0.4238, 0.8254, 0.8383], ["O", 0.559, 0.511, 0.4476], ["O", 0.5624, 0.8539, 0.4092], ["Nb", 0.7658, 0.9096, 0.1098], ["Nb", 0.0961, 0.7892, 0.2808], ["O", 0.8703, 0.6394, 0.6569], ["Si", 0.2564, 0.2035, 0.66], ["Si", 0.8736, 0.1577, 0.1029], ["O", 0.3533, 0.2196, 0.3648], ["Nb", 0.1596, 0.5496, 0.8782], ["O", 0.3318, 0.8096, 0.4839], ["O", 0.1527, 0.0489, 0.0774], ["O", 0.6111, 0.7582, 0.6183], ["O", 0.638, 0.5253, 0.6673], ["O", 0.7671, 0.8439, 0.4409], ["O", 0.0575, 0.4338, 0.9073], ["O", 0.9072, 0.4277, 0.6768], ["O", 0.026, 0.5729, 0.7758], ["O", 0.8824, 0.1332, 0.9732], ["Si", 0.3865, 0.5551, 0.9262], ["Nb", 0.9985, 0.7681, 0.9806], ["O", 0.4591, 0.5814, 0.8176], ["O", 0.5871, 0.1593, 0.6953], ["O", 0.3831, 0.2321, 0.6795], ["O", 0.7098, 0.035, 0.3577], ["O", 0.8232, 0.3206, 0.8752], ["Si", 0.1185, 0.2023, 0.8657], ["O", 0.5188, 0.5431, 0.2312], ["Nb", 0.6623, 0.4067, 0.5041], ["Nb", 0.7305, 0.1457, 0.6507], ["O", 0.6198, 0.9999, 0.1615], ["Nb", 0.3273, 0.7245, 0.7624], ["O", 0.6674, 0.6802, 0.84], ["Si", 0.6742, 0.8, 0.3568], ["O", 0.1214, 0.9511, 0.5088], ["O", 0.8183, 0.1277, 0.7739], ["O", 0.7286, 0.8352, 0.2411], ["O", 0.7549, 0.0227, 0.5629], ["Si", 0.4123, 0.9319, 0.913], ["O", 0.3222, 0.0293, 0.4547], ["O", 0.2532, 0.8362, 0.6913], ["Si", 0.1658, 0.9924, 0.9592], ["O", 0.8855, 0.6649, 0.0197], ["O", 0.1053, 0.8767, 0.9604], ["O", 0.9176, 0.9955, 0.4311], ["O", 0.6822, 0.336, 0.387], ["O", 0.4262, 0.6934, 0.6468], ["O", 0.2889, 0.4653, 0.9129], ["O", 0.0759, 0.9372, 0.3041], ["Nb", 0.5764, 0.0373, 0.0017], ["O", 0.1138, 0.0702, 0.8666], ["O", 0.4677, 0.9252, 0.0339], ["Si", 0.2999, 0.702, 0.4138], ["O", 0.7048, 0.78, 0.0341], ["O", 0.1986, 0.2458, 0.7717], ["O", 0.824, 0.5343, 0.8764], ["Si", 0.6122, 0.0695, 0.2756], ["O", 0.8316, 0.0454, 0.1575], ["O", 0.2497, 0.0672, 0.6647], ["Si", 0.5341, 0.5923, 0.3516], ["O", 0.9981, 0.2396, 0.8224]]}, "structure_after_r2scan": {"lattice_angstrom": [[12.27, 0.187, 0.089], [0.187, 12.731, 0.126], [0.089, 0.126, 11.926]], "sites_fractional": [["O", 0.9555, 0.7565, 0.8138], ["Nb", 0.1889, 0.2288, 0.3836], ["O", 0.4453, 0.9218, 0.6099], ["Si", 0.9789, 0.6755, 0.712], ["O", 0.0977, 0.6522, 0.9733], ["O", 0.05, 0.7752, 0.1409], ["O", 0.5973, 0.3747, 0.1296], ["Si", 0.7875, 0.9697, 0.4487], ["O", 0.2092, 0.2314, 0.554], ["O", 0.8901, 0.8758, 0.0277], ["Si", 0.0843, 0.6492, 0.4995], ["O", 0.7578, 0.2622, 0.5551], ["O", 0.3081, 0.6574, 0.9374], ["O", 0.6657, 0.5604, 0.0689], ["O", 0.0592, 0.7186, 0.6111], ["O", 0.0404, 0.7178, 0.3883], ["O", 0.9838, 0.1808, 0.1532], ["O", 0.6939, 0.988, 0.9605], ["O", 0.5859, 0.192, 0.0356], ["Si", 0.5625, 0.4967, 0.1202], ["O", 0.4886, 0.0484, 0.3259], ["O", 0.1413, 0.2236, 0.0035], ["O", 0.2496, 0.7475, 0.2914], ["Si", 0.0462, 0.0077, 0.4271], ["O", 0.6466, 0.6807, 0.3407], ["Si", 0.901, 0.5192, 0.5803], ["O", 0.2247, 0.6264, 0.751], ["O", 0.0685, 0.1287, 0.4148], ["O", 0.1851, 0.1798, 0.2236], ["O", 0.5475, 0.3335, 0.5637], ["O", 0.4616, 0.5154, 0.0353], ["Si", 0.6448, 0.2562, 0.1373], ["Si", 0.5014, 0.226, 0.6114], ["Nb", 0.4875, 0.8093, 0.5345], ["O", 0.1441, 0.3553, 0.3633], ["O", 0.7763, 0.2451, 0.1238], ["Si", 0.8813, 0.2166, 0.8619], ["Si", 0.1118, 0.1562, 0.12], ["O", 0.4307, 0.668, 0.3944], ["Nb", 0.5839, 0.6314, 0.7147], ["Nb", 0.7418, 0.6529, 0.9743], ["O", 0.4935, 0.1386, 0.5153], ["O", 0.4771, 0.0334, 0.8688], ["O", 0.0162, 0.5429, 0.5117], ["O", 0.2162, 0.6346, 0.4747], ["O", 0.8053, 0.4845, 0.5026], ["Nb", 0.9299, 0.4394, 0.8351], ["O", 0.2778, 0.9758, 0.9316], ["O", 0.6126, 0.1937, 0.2514], ["Si", 0.4121, 0.1105, 0.415], ["Nb", 0.2643, 0.9501, 0.5865], ["O", 0.4156, 0.8271, 0.8602], ["O", 0.5692, 0.5261, 0.4592], ["O", 0.562, 0.8547, 0.4004], ["Nb", 0.7578, 0.9138, 0.095], ["Nb", 0.1038, 0.7993, 0.2745], ["O", 0.8739, 0.63, 0.6479], ["Si", 0.2647, 0.1977, 0.6687], ["Si", 0.8676, 0.1516, 0.1045], ["O", 0.3492, 0.2138, 0.3685], ["Nb", 0.1622, 0.5538, 0.8807], ["O", 0.3245, 0.8125, 0.4853], ["O", 0.125, 0.0326, 0.0801], ["O", 0.6124, 0.7394, 0.5989], ["O", 0.6404, 0.513, 0.6717], ["O", 0.7666, 0.844, 0.441], ["O", 0.0654, 0.4393, 0.9158], ["O", 0.9207, 0.4274, 0.6772], ["O", 0.0336, 0.57, 0.7717], ["O", 0.8816, 0.1405, 0.9693], ["Si", 0.3883, 0.5513, 0.9309], ["Nb", 0.9941, 0.7707, 0.9714], ["O", 0.4605, 0.5883, 0.8214], ["O", 0.5965, 0.1728, 0.6953], ["O", 0.3884, 0.2368, 0.6791], ["O", 0.7091, 0.032, 0.3586], ["O", 0.8247, 0.3311, 0.8775], ["Si", 0.1191, 0.2001, 0.8731], ["O", 0.524, 0.5459, 0.2384], ["Nb", 0.6693, 0.4074, 0.4909], ["Nb", 0.7375, 0.1499, 0.641], ["O", 0.6175, 0.0072, 0.1587], ["Nb", 0.3331, 0.7262, 0.7763], ["O", 0.6717, 0.6749, 0.8317], ["Si", 0.6773, 0.8026, 0.3524], ["O", 0.1198, 0.9527, 0.5298], ["O", 0.8335, 0.1501, 0.7609], ["O", 0.731, 0.8405, 0.2334], ["O", 0.7516, 0.0187, 0.5695], ["Si", 0.4021, 0.9375, 0.9229], ["O", 0.3197, 0.0285, 0.4602], ["O", 0.2568, 0.8397, 0.7038], ["Si", 0.1493, 0.9891, 0.9551], ["O", 0.8819, 0.6753, 0.0251], ["O", 0.097, 0.8765, 0.9378], ["O", 0.9168, 0.9868, 0.4378], ["O", 0.6821, 0.3663, 0.3565], ["O", 0.428, 0.697, 0.6515], ["O", 0.2942, 0.467, 0.9072], ["O", 0.0853, 0.9387, 0.316], ["Nb", 0.563, 0.0497, 0.9999], ["O", 0.1019, 0.0743, 0.8639], ["O", 0.4594, 0.9416, 0.0458], ["Si", 0.3039, 0.7095, 0.4106], ["O", 0.6975, 0.784, 0.0244], ["O", 0.2086, 0.2394, 0.7844], ["O", 0.8356, 0.539, 0.8834], ["Si", 0.6091, 0.0691, 0.2778], ["O", 0.8282, 0.0383, 0.1497], ["O", 0.2646, 0.066, 0.6776], ["Si", 0.5447, 0.6017, 0.3554], ["O", 0.0043, 0.2548, 0.8295]]}, "run_times": ["r²SCAN and HSE06 on the channel's crystal in our DFT code (8 atoms): 8 s on 16 vCPUs (Intel Xeon).", "melt, quench and vibrations of the glass with PET-MAD, 6 runs (112 atoms): 2,250 to 2,415 s each on 4 vCPUs (AMD EPYC).", "r²SCAN relaxation of the glass in our DFT code, 6 runs (112 atoms): 151 to 645 s each on 16 vCPUs (AMD EPYC, Intel Xeon).", "levels of the glass in our DFT code, once with HSE06 and twice with dielectric-dependent PBE0, 6 runs (112 atoms): 336 to 1,456 s each on 16 vCPUs (AMD EPYC, Intel Xeon).", "melt and quench of the insulator on the channel with PET-MAD, 10 runs (276 atoms): 1,371 to 2,962 s each on 16 vCPUs (AMD EPYC).", "r²SCAN relaxation of the stack in our DFT code, 10 runs (372 atoms): 212 to 426 s each on 16 vCPUs (Intel Xeon)."]}